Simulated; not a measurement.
{"formula": "Tl2Mn3Te6", "space_group": "C2/m", "property": "plasma frequency and Fermi velocity", "method": {"name": "r²SCAN+rVV10", "program": "The DFT code and BoltzTraP2 26.3.1", "known_error": "In our tests on 28 metals, its plasma frequencies missed the measured ones by 13% in the median and were mostly too high, most of all in the magnets Fe and FeSn, at 1.7 and 2.6 times the measured."}, "notes": ["BoltzTraP2 interpolated the bands from 4172 irreducible k-points. The sums over the Fermi surface are at 300 K, without spin–orbit coupling. The plasma frequency is Drude's, unscreened. All electrons are taken to have one mean free path λ, which isn't calculated. Correlations that make electrons heavier are left out.", "These are the figures of the magnetic order that is given, and can change much with that order.", "The remaining notes are on the crystal's structure and ground state.", "r²SCAN+rVV10 can give a metal moments that are too large, or that the real one lacks, and can choose the wrong order."], "structure": {"cell": {"a": 6.974, "b": 12.081, "c": 8.039, "beta": 107.33}, "sites": [["Tl", "4g", 0, 0.1636, 0], ["Mn", "2c", 0, 0, 0.5], ["Mn", "4h", 0, 0.3271, 0.5], ["Te", "4i", 0.2714, 0, 0.3086], ["Te", "8j", 0.2377, 0.1647, 0.7029]], "relaxed_in": "r²SCAN+rVV10", "starting_structure": "a calculated one from the Alexandria database"}, "values": {"plasma_frequency_eV": 2.84, "rms_fermi_velocity_1e5_m_per_s": 4.82, "resistivity_times_mean_free_path_1e-16_ohm_m2": 31.5, "lowest_plasma_frequency_eV": 2.61, "highest_plasma_frequency_eV": 3.06, "resistivity_times_mean_free_path_along_best_axis_1e-16_ohm_m2": 28.3, "resistivity_times_mean_free_path_along_worst_axis_1e-16_ohm_m2": 35.4, "spin_polarisation_of_current_percent": 79}, "ground_state": {"method": "r²SCAN+rVV10", "program": "dft", "energy_above_hull_meV_per_atom": 26, "magnetic_order": "ferromagnetic"}, "notes_on_the_results": {"notes": ["The plasma frequency is 3.06 eV at 2° from [10−1], 2.83 at 6° from [101] and 2.61 along b, with a root mean square of 2.84.", "The resistivity times λ is 28.3 × 10⁻¹⁶ Ω m² at 7° from [10−1], 31.7 along [101] and 35.4 along b, with a harmonic mean of 31.5.", "The mean plasma frequency is 2.68 eV for the majority spin and 0.92 eV for the minority spin, which add in squares. In these sums the two spins have 0.36 and 0.03 states per eV and atom, with root-mean-square velocities of 4.76 and 5.33 × 10⁵ m/s. With one relaxation time, the current's spin polarisation is 79%, in favour of the majority spin."]}, "run_times": {"this_property": ["r²SCAN+rVV10 single point with band energies, 18 runs (11 atoms, 294 k-points, spin-polarised): from 51 s (bands at 185 k-points) to 2.4 min (bands at 522 k-points) on 16 vCPUs, summing to 22 min.", "BoltzTraP2, band interpolation and Boltzmann transport, 4 runs (11 atoms, 10 bands): from 3 s (77 irreducible k-points) to 11 s (1,430 irreducible k-points) on 4 vCPUs (Intel Xeon), summing to 23 s.", "BoltzTraP2, band interpolation and Boltzmann transport (11 atoms, 10 bands, 4,172 irreducible k-points): 44 s on 32 vCPUs (Intel Xeon).", "Together these used 6.4 vCPU-hours."]}}